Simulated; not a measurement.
{"formula": "CuInO(PO4)", "space_group": "Pnma", "property": "electric field gradients and quadrupole couplings", "method": {"name": "r²SCAN", "program": "dft", "known_error": "In our tests on 74 crystals, none a known magnet or with a U, 83 quadrupole couplings lay typically 10% from the measured ones, but small ones can be far off, and in four salts with nearly degenerate d orbitals Fe's Mössbauer splittings were mostly 1.6 to 3 times too large."}, "notes": ["The gradients are for atoms at rest. Vzz is the tensor's principal value of largest size. A coupling is the size of eQVzz/h, for the isotope's tabulated quadrupole moment Q (Stone, IAEA, INDC(NDS)-0833, 2021). A site's number counts its element's sites in the structure's order.", "Spin–orbit coupling is left out, which can move the gradients at and beside In. In our tests it moved some heavy elements' by next to nothing, and Bi's in Bi₂Se₃ by over half.", "The remaining notes are on the crystal's structure and ground state.", "r²SCAN can choose the wrong magnetic order, or give one to a crystal that really has none."], "caution": "Some of these results are doubtful; see the notes after them.", "values": {"sites": {"Cu": {"Vzz_1e21_V_per_m2": -11.7, "asymmetry": 0.14, "Vzz_axis": "at 86° to its shortest bond (to O)", "isotope": "63Cu", "quadrupole_coupling_size_MHz": 62.2, "highest_NQR_line_MHz": 31.2}, "In": {"Vzz_1e21_V_per_m2": -6.12, "asymmetry": 0.69, "isotope": "115In", "quadrupole_coupling_size_MHz": 114, "highest_NQR_line_MHz": 18.3}, "P": {"Vzz_1e21_V_per_m2": 1.7, "asymmetry": 0.89}, "O1": {"Vzz_1e21_V_per_m2": 10.5, "asymmetry": 0.17, "isotope": "17O", "quadrupole_coupling_size_MHz": 6.48, "highest_NQR_line_MHz": 1.93}, "O2": {"Vzz_1e21_V_per_m2": 9.26, "asymmetry": 0.03, "isotope": "17O", "quadrupole_coupling_size_MHz": 5.73, "highest_NQR_line_MHz": 1.72}, "O3": {"Vzz_1e21_V_per_m2": -5.26, "asymmetry": 0.03, "isotope": "17O", "quadrupole_coupling_size_MHz": 3.25, "highest_NQR_line_MHz": 0.976}, "O4": {"Vzz_1e21_V_per_m2": -9.57, "asymmetry": 1.0, "isotope": "17O", "quadrupole_coupling_size_MHz": 5.92, "highest_NQR_line_MHz": 1.57}}}, "structure": {"cell": {"a": 7.84, "b": 6.645, "c": 7.277}, "sites": [["Cu", "4a", 0, 0, 0], ["In", "4c", 0.1774, 0.25, 0.2874], ["P", "4c", 0.3951, 0.25, 0.8583], ["O", "4c", 0.0681, 0.25, 0.5489], ["O", "4c", 0.2457, 0.25, 0.9925], ["O", "4c", 0.4319, 0.25, 0.3762], ["O", "8d", 0.1215, 0.563, 0.2308]], "relaxed_in": "r²SCAN", "starting_structure": "a measured one from the Crystallography Open Database"}, "ground_state": {"method": "r²SCAN", "program": "dft", "energy_above_hull_meV_per_atom": 15, "magnetic_order": "antiferromagnetic"}, "notes_on_the_results": {"notes": ["Among the atoms of Cu, Vzz lies along 4 different directions.", "By Löwdin's projections, Cu's d orbitals hold 9.29 electrons, and dxy + dx²−y² − (dxz + dyz)/2 − dz² is −0.61, with z along the axis of Vzz. These counts move charge from anions to cations, so they compare only between sites with like neighbours, and to about 0.03 electron. A positive imbalance makes Vzz more positive, but uneven p orbitals, which aren't counted, often outweigh it.", "The gradients are those of the magnetic state, whose order, uneven filling of the orbitals or slight distortion can give a site a gradient or an asymmetry that the structure's symmetry forbids. Where it makes a site's atoms differ, the largest is given. Vzz runs from −9.57 to +9.56 at O4. An NQR line leaves out the hyperfine field of that order, which would split it.", "Where the asymmetry is near 1, Vzz's sign and axis say little.", "The remaining notes are on the crystal's structure and ground state.", "Without a U, the gap in r²SCAN of a compound with moments on an open d shell can be several times too narrow."]}, "run_times": {"this_property": ["r²SCAN single point with electric field gradients (64 atoms, 54 k-points, spin-polarised): 69 s on 16 vCPUs (AMD EPYC).", "r²SCAN single point (64 atoms, 54 k-points, spin-polarised): 93 s on 16 vCPUs (AMD EPYC).", "Together these used 43 vCPU-minutes."]}}